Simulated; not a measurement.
{"formula": "Sc2IrPd3Si4", "space_group": "P-4m2", "property": "Mössbauer parameters", "of": {"nucleus": "193Ir"}, "method": {"name": "r²SCAN", "program": "dft", "known_error": "These runs use's own PAW data, which differ from the ground state's."}, "notes": ["Spin–orbit coupling is left out, which can move the gradients at and beside Ir. In our tests it moved some heavy elements' by next to nothing, and Bi's in Bi₂Se₃ by over half."], "values": {"sites": {"Ir": {"isomer_shift_mm_per_s": 0.05, "quadrupole_splitting_mm_per_s": -1.01, "Vzz_1e21_V_per_m2": -6.53, "asymmetry": 0, "Vzz_axis": "along c"}}}, "structure": {"cell": {"a": 3.912, "c": 10.401}, "sites": [["Sc", "2g", 0, 0.5, 0.241], ["Pd", "1a", 0, 0, 0], ["Pd", "2g", 0, 0.5, 0.6388], ["Ir", "1b", 0.5, 0.5, 0], ["Si", "1c", 0.5, 0.5, 0.5], ["Si", "1d", 0, 0, 0.5], ["Si", "2g", 0, 0.5, 0.8637]], "relaxed_in": "r²SCAN", "starting_structure": "a guess, made by putting other elements into a known structure and scaling its cell"}, "ground_state": {"method": "r²SCAN", "program": "dft", "energy_above_hull_meV_per_atom": 75, "magnetic_order": "none"}, "notes_on_the_results": {"notes": ["The parameters are for atoms at rest. Velocities are for the γ ray of 73 keV. The splitting has the sign of eQVzz, for the ground level's tabulated quadrupole moment Q of +751 mb (Stone, IAEA, INDC(NDS)-0833, 2021).", "By Löwdin's projections in the DFT code, Ir's d orbitals hold 8.12 electrons, and dxy + dx²−y² − (dxz + dyz)/2 − dz² is −0.06, with z along the axis of Vzz. These counts move charge from anions to cations, so they compare only between sites with like neighbours, and to about 0.03 electron. A positive imbalance makes Vzz more positive, but uneven p orbitals, which aren't counted, often outweigh it.", "The isomer shift is against Ir metal, from the density at the nucleus by a straight line that is fitted to the measured shifts of 7 sites. So few sites make the known error itself unsure, and five of them are complex ions, which we calculated in salts of our own choice."]}, "run_times": {"this_property": ["r²SCAN single point with electric field gradients (10 atoms, 2,420 k-points): 55 s on 4 vCPUs (Intel Xeon).", "r²SCAN single point with electric field gradients on a coarser k-mesh as a check (10 atoms, 1,152 k-points): 30 s on 4 vCPUs (Intel Xeon).", "r²SCAN single point (10 atoms, 588 k-points): 20 s on 4 vCPUs (AMD EPYC).", "Together these used 7.0 vCPU-minutes."]}}